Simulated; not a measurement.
{"formula": "MgGeSb2", "space_group": "I-42d", "property": "lattice thermal conductivity", "of": {"temperature_K": 600}, "method": {"name": "the phonons' Boltzmann equation with three-phonon, four-phonon and isotope scattering, and wave-like tunnelling between branches, on forces from r²SCAN+rVV10", "program": "The DFT code, phono3py 4.13 and FourPhonon 1.3, with our own scripts for the force constants", "known_error": "In our test of r²SCAN near 300 K on 44 crystals that are bonded in three dimensions, it lay typically 13% above single crystals' measured values and 50% above polycrystals', and one in ten was off by a factor of 2."}, "notes": ["The crystal is taken as perfectly ordered, and any mixing of its elements on one kind of site, as in a solid solution, would usually lower the conductivity, and greatly if their masses differ widely.", "The conductivity is a mean over directions, for the perfect lattice as it is at 0 K, whether or not that survives to this temperature.", "The force constants were fitted to the forces in 140 randomly displaced supercells, with Born charges found by perturbation theory with r²SCAN.", "The strongest bonds set the cubic forces' share, which says little of a loosely held atom.", "The carriers' medians are weighted by the heat that each mode carries, and that of the free path needn't be the product of the other two. These medians follow whichever modes still carry the heat, so more scattering can raise them.", "Branches are counted from the lowest at each wavevector.", "The phonons' mesh has 1,210 wavevectors, and a listed mode's share of the heat is that of all its equivalent wavevectors together. The modes nearest Γ also stand for the longer waves that the mesh misses, so their shares, and those of the lowest frequencies, depend on the mesh. The four-phonon rates are sampled at random, so the lifetime and share of a mode that is scattered mostly that way can be far off.", "Tunnelling between branches is in the conductivity, and is left out of the shares of the heat and of the medians.", "The grains' walls are taken to scatter every phonon.", "Wavevectors q are in the reciprocal axes of the conventional cell.", "The values leave out spin–orbit coupling.", "The remaining notes are on the crystal's structure and ground state.", "Without spin–orbit coupling, a narrow gap in r²SCAN+rVV10 of a compound of Sb, Te, Hg or Tl can be too wide as well as too narrow.", "With spin–orbit coupling a gap in r²SCAN+rVV10 is usually too narrow, so it needn't be nearer the real one than the gap without."], "caution": "Some of these results are doubtful; see the notes after them.", "structure": {"cell": {"a": 6.41, "c": 12.089}, "sites": [["Mg", "4a", 0, 0, 0], ["Ge", "4b", 0, 0, 0.5], ["Sb", "8d", 0.2717, 0.25, 0.125]], "relaxed_in": "r²SCAN+rVV10", "starting_structure": "a calculated one from the Alexandria database"}, "values": {"conductivity_W_per_m_K": 3.4, "conductivity_by_axis_W_per_m_K": {"a": 3.4, "b": 3.4, "c": 3.4}, "isotopically_pure_conductivity_W_per_m_K": 3.5, "conductivity_in_100_nm_grains_W_per_m_K": 2.0, "frequency_below_which_heat_is_carried_in_100_nm_grains_cm-1": {"50%": 42, "90%": 86}, "percent_of_heat_by_the_lowest_three_branches_in_100_nm_grains": 57, "lattice_thermal_diffusivity_mm2_per_s": 2.6, "isochoric_heat_capacity_MJ_per_m3_K": 1.31, "heat_carriers": {"median_free_path_nm": 73, "median_speed_km_per_s": 1.9, "median_lifetime_ps": 36, "percent_of_heat_capacity_that_carries_half_the_heat": 0.78}, "frequency_below_which_heat_is_carried_cm-1": {"50%": 29, "90%": 70}, "percent_of_heat_by_frequency_cm-1": {"0 to 20": 29, "20 to 30": 23, "30 to 40": 15, "40 to 50": 7, "50 to 60": 7, "60 to 70": 8, "70 to 80": 3, "80 to 90": 1, "90 to 100": 1, "over 100": 4}, "percent_of_heat_by_branch": {"1": 28, "2": 29, "3": 17, "4": 3, "5": 5, "6": 5, "7 to 24": 14}, "modes_that_carry_the_most_heat": [{"branch": 3, "at": "q = (1/11, 0, 0)", "equivalent_wavevectors": 4, "frequency_cm-1": 18, "speed_km_per_s": 3.8, "lifetime_ps": 100, "percent_of_heat": 4.1}, {"branch": 2, "at": "q = (1/11, 0, 1/5)", "equivalent_wavevectors": 8, "frequency_cm-1": 17, "speed_km_per_s": 2.3, "lifetime_ps": 120, "percent_of_heat": 3.6}, {"branch": 3, "at": "q = (1/11, 0, 1/5)", "equivalent_wavevectors": 8, "frequency_cm-1": 29, "speed_km_per_s": 3.9, "lifetime_ps": 44, "percent_of_heat": 3.5}, {"branch": 1, "at": "q = (1/11, 0, 0)", "equivalent_wavevectors": 4, "frequency_cm-1": 10, "speed_km_per_s": 2.2, "lifetime_ps": 250, "percent_of_heat": 3.3}, {"branch": 2, "at": "q = (1/11, 0, 0)", "equivalent_wavevectors": 4, "frequency_cm-1": 12, "speed_km_per_s": 2.4, "lifetime_ps": 170, "percent_of_heat": 2.6}, {"branch": 3, "at": "q = (1/11, 1/11, 0)", "equivalent_wavevectors": 4, "frequency_cm-1": 27, "speed_km_per_s": 3.9, "lifetime_ps": 68, "percent_of_heat": 2.5}, {"branch": 1, "at": "q = (1/11, 0, 1/5)", "equivalent_wavevectors": 8, "frequency_cm-1": 12, "speed_km_per_s": 1.6, "lifetime_ps": 160, "percent_of_heat": 2.2}, {"branch": 1, "at": "q = (2/11, 1/11, 1/5)", "equivalent_wavevectors": 16, "frequency_cm-1": 22, "speed_km_per_s": 2.0, "lifetime_ps": 70, "percent_of_heat": 2.2}], "heat_capacity_weighted_anharmonic_linewidth_percent_of_frequency": 2.3, "that_linewidth_without_four_phonon_scattering_percent": 1.1, "cubic_forces_at_classical_thermal_displacements_percent_of_harmonic": 27, "four_phonon_percent_of_heat_carrying_phonons_scattering": 28, "tunnelling_percent_of_conductivity": 3}, "ground_state": {"method": "r²SCAN+rVV10", "program": "dft", "energy_above_hull_meV_per_atom": 94, "magnetic_order": "none"}, "notes_on_the_results": {"notes": ["The conductivity would be 43% higher without four-phonon scattering, and unchanged in the relaxation-time approximation.", "Our own correction for the longest sound waves, which phono3py's mesh samples poorly, gives 12% of the conductivity.", "Tunnelling isn't calculated again for the mean values without four-phonon scattering, with one isotope of each element and in grains, but is held at 0.10 W/(m K).", "By the fitted force constants, the lowest optical mode at Γ is 46 cm⁻¹, moving the atoms mostly perpendicular to c, with 77% of its kinetic energy on Sb, 12% on Mg and 11% on Ge; and the lowest mode of the waves that double the cell, at q = (1/2, 1/2, 0), is 37 cm⁻¹, moving the atoms mostly perpendicular to c, with 73% of its kinetic energy on Sb and 18% on Ge. Under 40 cm⁻¹ the fit can be off by tens of cm⁻¹, and can hide a weak instability.", "A separate calculation of its harmonic spectrum, by frozen waves, found no imaginary mode at its own wavevectors."]}, "run_times": {"this_property": ["Drawing of randomly displaced supercells: 1 s on 4 vCPUs (Intel Xeon).", "r²SCAN+rVV10 single point, 128 runs: from 7 s (32 atoms, 9 k-points) to 28 s (40 atoms, 12 k-points) on 16 vCPUs (AMD EPYC), summing to 30 min.", "r²SCAN+rVV10 single point, 16 runs (24 atoms, 9 k-points): 22 to 31 s each on 4 vCPUs (AMD EPYC), summing to 7.7 min.", "r²SCAN DFPT permittivity and Born charges with their ground state (8 atoms, 147 k-points, further k-points of its own for the field's response): 42 s on 16 vCPUs (AMD EPYC).", "phono3py and FourPhonon, phonon Boltzmann transport with three-phonon scattering and randomly sampled four-phonon processes, after a fit of force constants to given forces (8 atoms, 1,210 three-phonon q-points): 2.5 min on 16 vCPUs (AMD EPYC).", "Together these used 9.5 vCPU-hours."]}}